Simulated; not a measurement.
{"formula": "MnRhTiO6", "space_group": "P-31c", "property": "magnetic ground state among collinear orders", "method": {"name": "r²SCAN+U (U = 1.7 eV on Mn and 1.4 eV on Ti)", "program": "dft", "known_error": "On oxides and halides with a U in our tests, it told rightly whether a magnet has a net moment or is an antiferromagnet in 158 of 184, missed measured ordered moments by 0.3 μB on average, and gave an order to 10 of 11 that really have none. Its competing phases and elements may have used any of our builds. Put on one zero, their energies agreed within 0.13 meV per atom in nine of ten, but about one magnetic run in fifty ended in another state."}, "notes": ["The moments are spins alone, and a site's is that within a sphere whose radius is about 0.4 of its atom's shortest bond. That holds only a third to three quarters of a 4d or 5d ion's spin.", "The polarisation is averaged over about 0.1 eV."], "caution": "Some of these results are doubtful; see the notes after them.", "values": {"magnetic_order": "ferrimagnetic", "kind_of_order_is_decided_in_this_method": true, "net_moment_μB_per_formula_unit": 2.0, "magnetisation_T": 0.26, "site_moments_μB": {"Mn": 2.72, "Rh": -0.43, "Ti": 0.06, "O": -0.11}, "spin_polarisation_at_fermi_level_percent": 100, "whole_band_gap_of_the_insulating_spin_eV": 1.73, "list_of_orders": [{"order": "parallel spins on Mn with Rh opposed", "energy_meV_per_magnetic_atom": 0}, {"order": "spins opposed in all of the Mn–Mn pairs at 4.29 Å and none at 4.88 Å", "energy_meV_per_magnetic_atom": 52}, {"order": "spins opposed in none of the Mn–Mn pairs at 4.29 Å and 1/3 at 4.88 Å", "energy_meV_per_magnetic_atom": 61}, {"order": "spins opposed in none of the Mn–Mn pairs at 4.29 Å and 2/3 at 4.88 Å", "energy_meV_per_magnetic_atom": 67}]}, "structure": {"cell": {"a": 4.877, "c": 8.576}, "sites": [["Mn", "2b", 0, 0, 0], ["Rh", "2c", "1/3", "2/3", 0.25], ["Ti", "2d", "2/3", "1/3", 0.25], ["O", "12i", 0.0061, 0.3316, 0.6232]], "relaxed_in": "r²SCAN+U (U = 1.7 eV on Mn and 1.4 eV on Ti)", "starting_structure": "a calculated one from the Alexandria database"}, "ground_state": {"method": "r²SCAN+U", "program": "dft", "energy_above_hull_meV_per_atom": 128}, "notes_on_the_results": {"notes": ["By their coarse meshes of k-points, the list's energies can be several meV off.", "This is the lowest state found from 11 collinear starts. The list's distances and energies, per Mn, are from rougher runs with fewer k-points, on the structure relaxed from parallel spins. With the two compared states relaxed and with the full k-points, the best other state whose large spins aren't parallel lies 50 meV per Mn higher. The list leaves out further states, from +79 up.", "The electrons with a U may settle in several states, and this is the lowest that a search found in this cell. A run that starts from free atoms' orbitals, with high parallel spins, ends instead in another metallic state. That lies 16 meV per atom above the lowest state that a search of the orbitals finds, with both on a starting guess that a learned potential had relaxed and DFT hadn't.", "It is a half-metal, with its gap in the minority spin.", "The crystal comes out as a metal with its U, which suits insulators: a U favours moments, and an order of charges or orbitals that would open a gap can be missed.", "The ground state leaves out spin–orbit coupling, which is strong on Rh, and can change or remove the moments, and with them the order and any gap."]}}